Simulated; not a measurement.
{"formula": "Ru2RhAl3", "space_group": "P4/mmm", "property": "Bader charges", "method": {"name": "r²SCAN, with Bader's analysis of the density", "program": "our DFT code", "known_error": "In our tests on over 100 crystals, our DFT code's and VASP's mean charges of an element differed by 0.01 e in the median, and by about 0.3 e at most, in perchlorates, where our DFT code's match a calculation with all the electrons."}, "notes": ["A Bader charge is not an oxidation state: in a salt it's usually smaller, and in an alloy it also counts how the atoms share the space.", "Our own script averages the atoms' charges, and gives any maximum of the density on a bond between two like atoms of a non-metal or metalloid to those atoms.", "Electrons between the atoms, as in an electride, count as an atom's unless the density has a maximum there."], "caution": "The crystal's structure or ground state is in some doubt; see the notes after the results.", "structure": {"cell": {"a": 2.977, "c": 8.959}, "sites": [["Ru", "2g", 0, 0, 0.333], ["Rh", "1a", 0, 0, 0], ["Al", "1d", 0.5, 0.5, 0.5], ["Al", "2h", 0.5, 0.5, 0.1709]], "relaxed_in": "r²SCAN", "starting_structure": "a calculated one from the Open Quantum Materials Database"}, "values": {"mean_charges_e": {"Ru": -2.16, "Rh": -1.91, "Al": 2.08}, "mean_basin_volumes_Å3": {"Ru": 21.7, "Rh": 21.2, "Al": 4.9}}, "ground_state": {"method": "r²SCAN", "program": "our DFT code", "energy_above_hull_meV_per_atom": 13, "magnetic_order": "none"}, "notes_on_the_results": {"notes": ["The remaining notes are on the crystal's structure and ground state.", "Another structure of this formula, one built by analogy with a form of LiRu₂Al₃, in space group Cmmm, lies 6 meV per atom below the crystal."]}, "run_times": {"this_property": ["Our DFT code, r²SCAN single point with Bader charges (6 atoms, 1,152 k-points): 14 s on 4 vCPUs (AMD EPYC)."]}}